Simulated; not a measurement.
{"formula": "Rh3Bi", "space_group": "Pm-3m", "property": "electric field gradients and quadrupole couplings", "method": {"name": "r²SCAN", "program": "dft", "known_error": "In our tests on 74 crystals, 83 quadrupole couplings of various elements lay typically 10% from the measured ones, and within 25% four times in five, though small ones can be far off."}, "notes": ["The gradients are for atoms at rest. Vzz is the tensor's principal value of largest size.", "Spin–orbit coupling is left out, which can move the gradients at and beside Bi. In our tests it moved some heavy elements' by next to nothing, and Bi's in Bi₂Se₃ by over half."], "values": {"sites": {"Rh": {"Vzz_1e21_V_per_m2": -4.85, "asymmetry": 0.0, "Vzz_axis": "along ⟨100⟩"}, "Bi": {"Vzz_1e21_V_per_m2": 0.0}}}, "structure": {"cell": {"a": 4.001}, "sites": [["Rh", "3c", 0, 0.5, 0.5], ["Bi", "1a", 0, 0, 0]], "relaxed_in": "r²SCAN", "starting_structure": "a calculated one from the Alexandria database"}, "ground_state": {"method": "r²SCAN", "program": "dft", "energy_above_hull_meV_per_atom": 89, "magnetic_order": "none"}, "notes_on_the_results": {"notes": ["Among the atoms of Rh, Vzz lies along 3 different directions.", "By Löwdin's projections, Rh's d orbitals hold 8.37 electrons, and dxy + dx²−y² − (dxz + dyz)/2 − dz² is +0.07, with z along the axis of Vzz. These counts move charge from anions to cations, so they compare only between sites with like neighbours, and to about 0.03 electron. A positive imbalance makes Vzz more positive, but uneven p orbitals, which aren't counted, often outweigh it."]}, "run_times": {"this_property": ["r²SCAN single point with electric field gradients, 2 runs (4 atoms): 11 s (6,912 k-points) and 13 s (16,384 k-points) on 4 vCPUs (AMD EPYC).", "r²SCAN single point (4 atoms, 3,456 k-points): 10 s on 4 vCPUs (AMD EPYC).", "Together these used 2.3 vCPU-minutes."]}}